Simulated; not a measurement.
{"formula": "KUAu2Sb2", "space_group": "P-3m1", "property": "Mössbauer parameters", "of": {"nucleus": "121Sb"}, "method": {"name": "r²SCAN+rVV10", "program": "dft", "known_error": "In our tests its isomer shifts missed 16 measured ones by 0.5 mm/s on average, and its quadrupole couplings missed 83 measured ones of various elements, three of them Sb's, by 10% in the median."}, "notes": ["The parameters are for atoms at rest. Velocities are for the γ ray of 37.13 keV. The coupling is eQVzz, for the ground level's tabulated quadrupole moment Q of −543 mb (Stone, IAEA, INDC(NDS)-0833, 2021).", "The hyperfine field rests on the calculated magnetic order, leaves out its orbital and dipolar parts, and isn't given as a value. At Sb in Pd₂MnSb it was 15% too large (Phys. Rev. C 13, OSTI 7362589).", "The isomer shift is against InSb, from the density at the nucleus by a straight line that is fitted to the measured shifts of 16 sites. In our tests that line put InSb itself at +0.47 mm/s, and not at zero. How well it ranks similar crystals hasn't been tested.", "Spin–orbit coupling is left out, which can move the gradients at and beside U, Au and Sb. In our tests it moved some heavy elements' by next to nothing, and Bi's in Bi₂Se₃ by over half.", "The gradients are those of the magnetic state, whose order, uneven filling of the orbitals or slight distortion can give a site a gradient or an asymmetry that the structure's symmetry forbids.", "The remaining notes are on the crystal's structure and ground state.", "A partly filled 5f shell has several states in r²SCAN, and a calculation can end in one that is up to 0.1 eV per atom above the lowest, with another gap and another ranking of the magnetic orders. In our tests, r²SCAN's volumes for metals with moments on uranium ran from 4% too small to 7% too large.", "DFT can miss strong correlation in the 5f bands of uranium, so the real states at the Fermi level may be quite different.", "r²SCAN+rVV10 can give a metal moments that are too large, or that the real one lacks, and can choose the wrong order."], "caution": "The crystal's structure or ground state is in some doubt; see the notes after the results.", "values": {"sites": {"Sb": {"isomer_shift_mm_per_s": 0.95, "quadrupole_coupling_mm_per_s": 9.22, "Vzz_1e21_V_per_m2": -21.0, "asymmetry": 0.0, "Vzz_axis": "along c", "contact_hyperfine_field_T": null}}}, "structure": {"cell": {"a": 4.629, "c": 9.076}, "sites": [["K", "1a", 0, 0, 0], ["U", "1b", 0, 0, 0.5], ["Au", "2d", "1/3", "2/3", 0.3188], ["Sb", "2d", "1/3", "2/3", 0.7346]], "relaxed_in": "r²SCAN+rVV10", "starting_structure": "a calculated one from the Alexandria database"}, "ground_state": {"method": "r²SCAN+rVV10", "program": "dft", "energy_above_hull_meV_per_atom": 0, "magnetic_order": "antiferromagnetic"}, "notes_on_the_results": {"notes": ["At Sb the calculation gives a contact hyperfine field of size 4.7 T.", "By Löwdin's projections, Sb's valence shell holds 1.64 s and 3.92 p electrons, of which the p orbital along the axis of Vzz holds 1.46 electrons, and the two across it 1.23 each on average. These counts move charge from anions to cations, so they compare only between sites with like neighbours, and to about 0.03 electron. In our tests such counts followed large changes of a gradient, but not always those of about 10%. In a few test crystals an s electron was worth about −19 mm/s of shift, and a p electron +1.", "The remaining notes are on the crystal's structure and ground state.", "The ground state's moments on uranium are the spins alone, without the orbital moments that spin–orbit coupling brings. The real moments on uranium, and their order, may be quite different, and in many such metals they vanish.", "In its magnetic order, a distortion strains the crystal by up to 0.2%, which is averaged out in the structure that is given.", "Spin–orbit coupling takes the ground state's density of states at the Fermi level from 0.19 to 0.25 per eV per atom."]}, "run_times": {"this_property": ["r²SCAN+rVV10 single point with electric field gradients, 2 runs (12 atoms, spin-polarised): 96 s (252 k-points) and 3.5 min (560 k-points) on 16 vCPUs (Intel Xeon).", "r²SCAN+rVV10 single point (12 atoms, 252 k-points, spin-polarised): 2.0 min on 16 vCPUs (Intel Xeon).", "Together these used 1.9 vCPU-hours."]}}